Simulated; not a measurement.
{"formula": "Zr2CoH5", "space_group": "P4/ncc", "property": "surface energy and work function", "of": {"face": "(1 0 0)", "termination": "H, with Zr at 0.37 Å beneath it as cut"}, "method": {"name": "r²SCAN on a slab", "program": "dft", "known_error": "In our r²SCAN tests on four faces of Fe and Ni, work functions were 0.25 to 1.0 eV too low, and Fe's mean surface energy matched measurement; other magnets' are untested."}, "notes": ["The slab was started in the crystal's magnetic order, and no other was tried at the face.", "The surface stress is rough: in our test on one face of a metal, it went from 0.8 to 1.9 N/m with the mesh and the thickness.", "The moments are sizes, for each element's outermost atoms, however deep those lie. Each is within a sphere whose radius is about 0.4 of its atom's shortest bond, so a change in that bond at the face changes the value by that alone.", "The cut breaks 30.7 Zr–H (2.05 to 2.16 Å), 30.7 Zr–Zr (3.33 to 3.64 Å) and 20.5 Zr–Co (2.90 to 2.98 Å) bonds per nm², besides 10.2 H–H (2.08 Å) contacts, for the two new faces together.", "The slab is bare and stoichiometric. A learned potential (PET-OMat) chose its cut and starting positions, from which r²SCAN relaxed it. A reconstruction may have been missed, and no other thickness was tried.", "The remaining notes are on the crystal's structure and ground state.", "r²SCAN can give a metal moments that are too large, or that the real one lacks, and can choose the wrong order."], "values": {"surface_energy_J_per_m2": 2.05, "work_function_eV": 3.04, "tensile_surface_stress_averaged_over_directions_N_per_m": 0.7, "outer_atoms_move_out_from_slab_middle_A": {"H": -0.06}, "moment_within_spheres_of_topmost_atoms_μB": {"Co": 0.95}, "their_moment_within_spheres_in_the_crystal_μB": {"Co": 1.06}}, "structure": {"origin_choice": 2, "cell": {"a": 6.859, "c": 5.701}, "sites": [["Zr", "8f", 0.0885, 0.9115, 0.25], ["Co", "4c", 0.25, 0.25, 0.014], ["H", "4b", 0.75, 0.25, 0], ["H", "16g", 0.0347, 0.1641, 0.0699]], "relaxed_in": "r²SCAN", "starting_structure": "a measured one, of the deuterated compound, from the Crystallography Open Database", "slab": {"atoms": 64, "thickness_A": 13.7, "surface_cell": {"a": 5.7, "b": 6.86, "gamma": 90.0}}}, "ground_state": {"method": "r²SCAN", "program": "dft", "energy_above_hull_meV_per_atom": 43, "magnetic_order": "ferromagnetic"}, "run_times": {"this_property": ["The learned potential PET-OMat, first guess at the structure, which DFT may not use (32 atoms): 8 s on 4 vCPUs (Intel Xeon).", "The learned potential PET-OMat, screening and relaxations of candidate slabs, 4 runs: from 78 s (at most 96 atoms, 1 face) to 9.8 min (at most 200 atoms, 9 faces) on 16 vCPUs, summing to 16 min.", "r²SCAN relaxation in a fixed cell, 5 runs (spin-polarised, cell with vacuum): from 63 s (64 atoms, 36 k-points, 5 steps) to 9.5 min (128 atoms, 20 k-points, 15 steps) on 16 vCPUs, summing to 19 min.", "r²SCAN single point, 8 runs (spin-polarised): from 74 s (32 atoms, 768 k-points) to 6.0 min (64 atoms, 64 k-points, cell with vacuum) on 16 vCPUs, summing to 27 min.", "Together these used 16 vCPU-hours.", "These runs were for 5 cuts of its faces together."]}}